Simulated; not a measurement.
{"material": "GaAs₀.₄₃₇₅Sb₀.₅₆₂₅/Zn₀.₆₂₅Cd₀.₃₇₅Se on InP(110)", "family": "junctions between semiconductors of different families", "design": {"substrate": "InP", "face": "110", "first": "GaAs0.4375Sb0.5625", "second": "Zn0.625Cd0.375Se"}, "junction": "GaAs₀.₄₃₇₅Sb₀.₅₆₂₅/Zn₀.₆₂₅Cd₀.₃₇₅Se on InP(110)", "substrate": "InP", "face": "110", "method": "VASP. Each layer is strained to the substrate's lattice and relaxed in r²SCAN+rVV10. Its band edges are HSE06's, plus the shift that spin–orbit coupling gives the valence edge in r²SCAN. A superlattice of the two, relaxed in r²SCAN, lines them up. An alloy's conduction edge is the centre of its lowest unfolded valley. Its valence edge comes from the centre of its cell's three top levels, split again by the standard three-band formula, with its parents' calculated splitting under this strain and the cell's own strength of spin–orbit coupling.", "check_against_measurements": {"summary": "Against 14 measured junctions between families, the barrier for holes missed by 0.38 eV on average and by up to 0.75. Ten have germanium or its tin alloy as one side, six of them from one laboratory, and all ten steps came out too large in size. Only two join a III–V to a II–VI, and both came out about 0.2 eV too small. The other two, with silicon and copper chloride, came out 0.6 eV too small, and silicon-rich layers were left out of these rules after that was seen. Ten were measured on (001), where the offset depends on the interface's make-up, and all were calculated on (110). Barriers for electrons missed by 0.34 on average, their changes were no better than predicting none, and the gaps weren't scored.", "properties": {"barrier for holes": {"bar": "missed, with values 0.38 eV off on average against a bar of 0.34, though its error in a change is 0.17 where predicting no change has 0.49", "least_change_taken_as_resolved": "0.65 eV"}}, "failed": {"barrier for electrons": "an error in a change of 0.34 eV, against a bar of 0.17 and 0.33 for predicting no change"}}, "limits": "The atoms are at rest and the interfaces abrupt. Each layer is taken as coherent and uniform, whether or not it could be grown so. This method's gaps are mostly too small, by up to about 0.3 eV in cubic III–V compounds, 0.5 in cubic II–VI ones and 0.9 in ZnO, so it can close a narrow gap that is really open. Real interfaces between families mix and dope each other, which is left out. Against the centre of the top levels in cells of 256 atoms, in r²SCAN without spin–orbit coupling, an alloy's valence edge was mostly within 0.04 eV, but up to 0.12 too low in alloys of very unlike anions, whose highest, partly localised level lay up to 0.18 above it. The small cell also mixes the valleys, so the conduction edge can lie 0.3 eV above the cell's lowest level, and is then uncertain by about 0.1.", "definition": "A barrier is the step in energy that a carrier meets in passing from the first layer into the second, as the mean of the superlattice's two interfaces. For electrons it is the second layer's conduction edge less the first's, and for holes the first layer's valence edge less the second's.", "barriers_eV": {"HSE06": {"electrons": -0.294, "holes": 1.282}, "HSE06 with spin–orbit coupling": {"electrons": -0.294, "holes": 1.363}}, "alignment_as_calculated": "of type II, with electrons in the second layer and holes in the first, whose edges lie 0.40 eV apart (within the method's error of touching), though its smaller barrier is near enough to zero for the method's error to change the type", "first_layer": {"material": "GaAs0.4375Sb0.5625", "cell": "one special quasirandom structure of 32 atoms", "unstrained_a_by_Vegards_law_A": 5.909, "mean_strain_in_plane_percent": -0.41, "strain_along_growth_axis_percent": 0.29, "mean_tensile_stress_in_plane_GPa": -0.5, "mean_bond_lengths_A": {"Ga–As": 2.475, "Ga–Sb": 2.62}, "band_gap_eV": {"HSE06": 0.867, "HSE06 with spin–orbit coupling": 0.695}, "HSE06_valleys_above_conduction_edge_eV": {"Γ": [0.0], "L": [0.34, 0.33, 0.26, 0.28], "Δ": [0.69, 0.69, 0.6], "X": [0.81, 0.8, 0.7]}, "splitting_of_top_two_valence_bands_from_its_parents_under_this_strain_eV": 0.033, "small_cells_own_highest_level_above_the_valence_edge_eV": 0.034, "structure_before_relaxing": {"cell_A": [[8.323, 0.0, 0.0], [0.0, 11.77, 0.0], [0.0, 0.0, 8.377]], "symbols": ["Ga", "As", "Ga", "As", "Ga", "Sb", "Ga", "Sb", "Ga", "As", "Ga", "As", "Ga", "Sb", "Ga", "As", "Ga", "Sb", "Ga", "Sb", "Ga", "Sb", "Ga", "Sb", "Ga", "As", "Ga", "As", "Ga", "Sb", "Ga", "Sb"], "positions_A": [[0.0, 0.0, 1.047], [0.0, 1.471, 3.141], [2.081, 2.942, 3.141], [2.081, 4.414, 1.047], [0.0, 0.0, 5.236], [0.0, 1.471, 7.33], [2.081, 2.942, 7.33], [2.081, 4.414, 5.236], [0.0, 5.885, 1.047], [0.0, 7.356, 3.141], [2.081, 8.828, 3.141], [2.081, 10.299, 1.047], [0.0, 5.885, 5.236], [0.0, 7.356, 7.33], [2.081, 8.828, 7.33], [2.081, 10.299, 5.236], [4.161, 0.0, 1.047], [4.161, 1.471, 3.141], [6.242, 2.942, 3.141], [6.242, 4.414, 1.047], [4.161, 0.0, 5.236], [4.161, 1.471, 7.33], [6.242, 2.942, 7.33], [6.242, 4.414, 5.236], [4.161, 5.885, 1.047], [4.161, 7.356, 3.141], [6.242, 8.828, 3.141], [6.242, 10.299, 1.047], [4.161, 5.885, 5.236], [4.161, 7.356, 7.33], [6.242, 8.828, 7.33], [6.242, 10.299, 5.236]]}, "structure_after_relaxing": {"cell_A": [[8.323, 0.0, 0.0], [0.0, 11.77, 0.0], [0.0, 0.0, 8.381]], "symbols": ["Ga", "As", "Ga", "As", "Ga", "Sb", "Ga", "Sb", "Ga", "As", "Ga", "As", "Ga", "Sb", "Ga", "As", "Ga", "Sb", "Ga", "Sb", "Ga", "Sb", "Ga", "Sb", "Ga", "As", "Ga", "As", "Ga", "Sb", "Ga", "Sb"], "positions_A": [[0.009, -0.093, 1.14], [0.048, 1.406, 3.105], [1.995, 2.922, 3.047], [2.06, 4.442, 1.114], [0.108, -0.002, 5.129], [0.034, 1.426, 7.355], [2.076, 3.056, 7.458], [2.064, 4.439, 5.201], [0.1, 5.913, 1.144], [0.028, 7.411, 3.101], [2.078, 8.832, 3.127], [2.066, 10.268, 1.085], [0.003, 6.023, 5.128], [0.029, 7.396, 7.361], [2.065, 8.996, 7.332], [2.058, 10.263, 5.189], [4.159, -0.178, 1.074], [4.136, 1.419, 3.116], [6.351, 2.805, 3.14], [6.255, 4.428, 1.099], [4.041, -0.079, 5.225], [4.123, 1.42, 7.371], [6.241, 2.947, 7.329], [6.26, 4.436, 5.179], [4.055, 5.89, 1.155], [4.13, 7.409, 3.099], [6.241, 8.742, 3.049], [6.26, 10.27, 1.109], [4.159, 5.996, 5.111], [4.132, 7.397, 7.356], [6.256, 8.909, 7.457], [6.252, 10.273, 5.208]]}}, "second_layer": {"material": "Zn0.625Cd0.375Se", "cell": "one special quasirandom structure of 32 atoms", "unstrained_a_by_Vegards_law_A": 5.823, "mean_strain_in_plane_percent": 1.06, "strain_along_growth_axis_percent": -0.96, "mean_tensile_stress_in_plane_GPa": 1.2, "mean_bond_lengths_A": {"Cd–Se": 2.637, "Zn–Se": 2.473}, "band_gap_eV": {"HSE06": 1.854, "HSE06 with spin–orbit coupling": 1.764}, "HSE06_valleys_above_conduction_edge_eV": {"Γ": [0.0], "L": [1.47, 1.47, 1.59, 1.59], "X": [1.96, 1.96, 1.88], "Δ": [2.08, 2.08, 2.04]}, "splitting_of_top_two_valence_bands_from_its_parents_under_this_strain_eV": 0.075, "small_cells_own_highest_level_above_the_valence_edge_eV": 0.006, "structure_before_relaxing": {"cell_A": [[8.323, 0.0, 0.0], [0.0, 11.77, 0.0], [0.0, 0.0, 8.183]], "symbols": ["Zn", "Se", "Zn", "Se", "Zn", "Se", "Zn", "Se", "Zn", "Se", "Zn", "Se", "Cd", "Se", "Cd", "Se", "Zn", "Se", "Zn", "Se", "Cd", "Se", "Zn", "Se", "Cd", "Se", "Zn", "Se", "Cd", "Se", "Cd", "Se"], "positions_A": [[0.0, 0.0, 1.023], [0.0, 1.471, 3.069], [2.081, 2.942, 3.069], [2.081, 4.414, 1.023], [0.0, 0.0, 5.114], [0.0, 1.471, 7.16], [2.081, 2.942, 7.16], [2.081, 4.414, 5.114], [0.0, 5.885, 1.023], [0.0, 7.356, 3.069], [2.081, 8.828, 3.069], [2.081, 10.299, 1.023], [0.0, 5.885, 5.114], [0.0, 7.356, 7.16], [2.081, 8.828, 7.16], [2.081, 10.299, 5.114], [4.161, 0.0, 1.023], [4.161, 1.471, 3.069], [6.242, 2.942, 3.069], [6.242, 4.414, 1.023], [4.161, 0.0, 5.114], [4.161, 1.471, 7.16], [6.242, 2.942, 7.16], [6.242, 4.414, 5.114], [4.161, 5.885, 1.023], [4.161, 7.356, 3.069], [6.242, 8.828, 3.069], [6.242, 10.299, 1.023], [4.161, 5.885, 5.114], [4.161, 7.356, 7.16], [6.242, 8.828, 7.16], [6.242, 10.299, 5.114]]}, "structure_after_relaxing": {"cell_A": [[8.323, 0.0, 0.0], [0.0, 11.77, 0.0], [0.0, 0.0, 8.156]], "symbols": ["Zn", "Se", "Zn", "Se", "Zn", "Se", "Zn", "Se", "Zn", "Se", "Zn", "Se", "Cd", "Se", "Cd", "Se", "Zn", "Se", "Zn", "Se", "Cd", "Se", "Zn", "Se", "Cd", "Se", "Zn", "Se", "Cd", "Se", "Cd", "Se"], "positions_A": [[0.0, 0.057, 1.048], [-0.0, 1.477, 3.058], [2.046, 2.862, 3.027], [1.962, 4.313, 1.041], [-0.0, 0.054, 5.067], [-0.0, 1.432, 7.138], [2.045, 2.866, 7.179], [2.081, 4.185, 5.09], [-0.0, 5.813, 1.071], [0.0, 7.455, 2.931], [2.045, 8.904, 3.014], [2.08, 10.476, 1.117], [-0.0, 5.813, 5.019], [-0.0, 7.218, 7.24], [2.034, 8.879, 7.18], [1.958, 10.347, 5.0], [4.161, 0.061, 1.054], [4.161, 1.592, 2.952], [6.276, 2.862, 3.027], [6.361, 4.313, 1.041], [4.161, 0.041, 5.081], [4.161, 1.552, 7.255], [6.278, 2.866, 7.179], [6.242, 4.185, 5.09], [4.161, 5.797, 1.084], [4.161, 7.588, 3.047], [6.278, 8.904, 3.014], [6.243, 10.476, 1.117], [4.161, 5.811, 5.018], [4.161, 7.354, 7.131], [6.289, 8.879, 7.18], [6.364, 10.347, 5.0]]}}, "superlattice_before_relaxing": {"cell_A": [[8.323, 0.0, 0.0], [0.0, 11.77, 0.0], [0.0, 0.0, 33.074]], "symbols": ["Ga", "As", "Ga", "As", "Ga", "Sb", "Ga", "Sb", "Ga", "As", "Ga", "As", "Ga", "Sb", "Ga", "As", "Ga", "Sb", "Ga", "Sb", "Ga", "Sb", "Ga", "Sb", "Ga", "As", "Ga", "As", "Ga", "Sb", "Ga", "Sb", "Ga", "As", "Ga", "As", "Ga", "Sb", "Ga", "Sb", "Ga", "As", "Ga", "As", "Ga", "Sb", "Ga", "As", "Ga", "Sb", "Ga", "Sb", "Ga", "Sb", "Ga", "Sb", "Ga", "As", "Ga", "As", "Ga", "Sb", "Ga", "Sb", "Zn", "Se", "Zn", "Se", "Zn", "Se", "Zn", "Se", "Zn", "Se", "Zn", "Se", "Cd", "Se", "Cd", "Se", "Zn", "Se", "Zn", "Se", "Cd", "Se", "Zn", "Se", "Cd", "Se", "Zn", "Se", "Cd", "Se", "Cd", "Se", "Zn", "Se", "Zn", "Se", "Zn", "Se", "Zn", "Se", "Zn", "Se", "Zn", "Se", "Cd", "Se", "Cd", "Se", "Zn", "Se", "Zn", "Se", "Cd", "Se", "Zn", "Se", "Cd", "Se", "Zn", "Se", "Cd", "Se", "Cd", "Se"], "positions_A": [[0.009, 11.677, 1.14], [0.048, 1.406, 3.105], [1.995, 2.922, 3.047], [2.06, 4.442, 1.114], [0.108, 11.768, 5.129], [0.034, 1.426, 7.355], [2.076, 3.056, 7.458], [2.064, 4.439, 5.201], [0.1, 5.913, 1.144], [0.028, 7.411, 3.101], [2.078, 8.832, 3.127], [2.066, 10.268, 1.085], [0.003, 6.023, 5.128], [0.029, 7.396, 7.361], [2.065, 8.996, 7.332], [2.058, 10.263, 5.189], [4.159, 11.592, 1.074], [4.136, 1.419, 3.116], [6.351, 2.805, 3.14], [6.255, 4.428, 1.099], [4.041, 11.691, 5.225], [4.123, 1.42, 7.371], [6.241, 2.947, 7.329], [6.26, 4.436, 5.179], [4.055, 5.89, 1.155], [4.13, 7.409, 3.099], [6.241, 8.742, 3.049], [6.26, 10.27, 1.109], [4.159, 5.996, 5.111], [4.132, 7.397, 7.356], [6.256, 8.909, 7.457], [6.252, 10.273, 5.208], [0.009, 11.677, 9.521], [0.048, 1.406, 11.486], [1.995, 2.922, 11.428], [2.06, 4.442, 9.495], [0.108, 11.768, 13.51], [0.034, 1.426, 15.736], [2.076, 3.056, 15.838], [2.064, 4.439, 13.582], [0.1, 5.913, 9.525], [0.028, 7.411, 11.482], [2.078, 8.832, 11.508], [2.066, 10.268, 9.466], [0.003, 6.023, 13.509], [0.029, 7.396, 15.742], [2.065, 8.996, 15.713], [2.058, 10.263, 13.569], [4.159, 11.592, 9.455], [4.136, 1.419, 11.497], [6.351, 2.805, 11.521], [6.255, 4.428, 9.48], [4.041, 11.691, 13.606], [4.123, 1.42, 15.752], [6.241, 2.947, 15.71], [6.26, 4.436, 13.56], [4.055, 5.89, 9.536], [4.13, 7.409, 11.479], [6.241, 8.742, 11.43], [6.26, 10.27, 9.49], [4.159, 5.996, 13.492], [4.132, 7.397, 15.737], [6.256, 8.909, 15.838], [6.252, 10.273, 13.589], [0.0, 0.057, 17.81], [0.0, 1.477, 19.819], [2.046, 2.862, 19.789], [1.962, 4.313, 17.803], [8.323, 0.054, 21.829], [0.0, 1.432, 23.9], [2.045, 2.866, 23.941], [2.081, 4.185, 21.852], [0.0, 5.813, 17.833], [0.0, 7.455, 19.693], [2.045, 8.904, 19.776], [2.08, 10.476, 17.879], [0.0, 5.813, 21.78], [0.0, 7.218, 24.001], [2.034, 8.879, 23.942], [1.958, 10.347, 21.762], [4.161, 0.061, 17.816], [4.161, 1.592, 19.714], [6.276, 2.862, 19.789], [6.361, 4.313, 17.803], [4.161, 0.041, 21.843], [4.161, 1.552, 24.017], [6.278, 2.866, 23.941], [6.242, 4.185, 21.852], [4.161, 5.797, 17.845], [4.161, 7.588, 19.809], [6.278, 8.904, 19.776], [6.243, 10.476, 17.879], [4.161, 5.811, 21.78], [4.161, 7.354, 23.893], [6.289, 8.879, 23.942], [6.364, 10.347, 21.762], [0.0, 0.057, 25.966], [0.0, 1.477, 27.975], [2.046, 2.862, 27.945], [1.962, 4.313, 25.959], [8.323, 0.054, 29.985], [0.0, 1.432, 32.056], [2.045, 2.866, 32.097], [2.081, 4.185, 30.008], [0.0, 5.813, 25.989], [0.0, 7.455, 27.849], [2.045, 8.904, 27.932], [2.08, 10.476, 26.034], [0.0, 5.813, 29.936], [0.0, 7.218, 32.157], [2.034, 8.879, 32.098], [1.958, 10.347, 29.918], [4.161, 0.061, 25.972], [4.161, 1.592, 27.87], [6.276, 2.862, 27.945], [6.361, 4.313, 25.959], [4.161, 0.041, 29.999], [4.161, 1.552, 32.173], [6.278, 2.866, 32.097], [6.242, 4.185, 30.008], [4.161, 5.797, 26.001], [4.161, 7.588, 27.965], [6.278, 8.904, 27.932], [6.243, 10.476, 26.034], [4.161, 5.811, 29.936], [4.161, 7.354, 32.049], [6.289, 8.879, 32.098], [6.364, 10.347, 29.918]]}, "superlattice_after_relaxing": {"cell_A": [[8.323, 0.0, 0.0], [0.0, 11.77, 0.0], [0.0, 0.0, 33.074]], "symbols": ["Ga", "As", "Ga", "As", "Ga", "Sb", "Ga", "Sb", "Ga", "As", "Ga", "As", "Ga", "Sb", "Ga", "As", "Ga", "Sb", "Ga", "Sb", "Ga", "Sb", "Ga", "Sb", "Ga", "As", "Ga", "As", "Ga", "Sb", "Ga", "Sb", "Ga", "As", "Ga", "As", "Ga", "Sb", "Ga", "Sb", "Ga", "As", "Ga", "As", "Ga", "Sb", "Ga", "As", "Ga", "Sb", "Ga", "Sb", "Ga", "Sb", "Ga", "Sb", "Ga", "As", "Ga", "As", "Ga", "Sb", "Ga", "Sb", "Zn", "Se", "Zn", "Se", "Zn", "Se", "Zn", "Se", "Zn", "Se", "Zn", "Se", "Cd", "Se", "Cd", "Se", "Zn", "Se", "Zn", "Se", "Cd", "Se", "Zn", "Se", "Cd", "Se", "Zn", "Se", "Cd", "Se", "Cd", "Se", "Zn", "Se", "Zn", "Se", "Zn", "Se", "Zn", "Se", "Zn", "Se", "Zn", "Se", "Cd", "Se", "Cd", "Se", "Zn", "Se", "Zn", "Se", "Cd", "Se", "Zn", "Se", "Cd", "Se", "Zn", "Se", "Cd", "Se", "Cd", "Se"], "positions_A": [[0.002, 11.797, 1.156], [0.045, 1.554, 3.09], [1.988, 3.072, 3.035], [2.048, 4.461, 1.02], [0.107, 11.878, 5.097], [0.033, 1.548, 7.318], [2.074, 3.179, 7.436], [2.06, 4.579, 5.189], [0.082, 5.918, 1.156], [0.027, 7.527, 3.045], [2.08, 8.962, 3.153], [2.068, 10.432, 1.174], [0.001, 6.163, 5.099], [0.026, 7.523, 7.342], [2.065, 9.119, 7.349], [2.057, 10.374, 5.212], [4.164, 11.738, 1.101], [4.134, 1.58, 3.122], [6.354, 2.952, 3.148], [6.261, 4.428, 1.011], [4.042, 11.801, 5.201], [4.124, 1.548, 7.341], [6.243, 3.075, 7.333], [6.262, 4.576, 5.186], [4.066, 5.875, 1.186], [4.13, 7.517, 3.045], [6.239, 8.878, 3.038], [6.257, 10.426, 1.125], [4.159, 6.128, 5.075], [4.134, 7.525, 7.32], [6.255, 9.036, 7.458], [6.253, 10.384, 5.208], [0.007, 11.806, 9.488], [0.047, 1.545, 11.447], [1.996, 3.056, 11.422], [2.061, 4.563, 9.476], [0.103, 11.915, 13.462], [0.018, 1.465, 15.731], [2.059, 3.06, 15.744], [2.056, 4.58, 13.574], [0.098, 6.031, 9.499], [0.027, 7.539, 11.45], [2.08, 8.959, 11.489], [2.069, 10.405, 9.461], [-0.001, 6.177, 13.489], [0.015, 7.432, 15.776], [2.043, 9.039, 15.608], [2.051, 10.406, 13.544], [4.159, 11.736, 9.435], [4.133, 1.549, 11.489], [6.349, 2.936, 11.552], [6.252, 4.548, 9.494], [4.048, 11.834, 13.61], [4.144, 1.512, 15.787], [6.264, 3.029, 15.736], [6.266, 4.573, 13.603], [4.054, 6.012, 9.484], [4.129, 7.531, 11.416], [6.238, 8.867, 11.408], [6.256, 10.406, 9.477], [4.162, 6.123, 13.417], [4.146, 7.521, 15.625], [6.275, 8.985, 15.736], [6.261, 10.419, 13.548], [0.009, -0.086, 17.817], [-0.002, 1.335, 19.835], [2.048, 2.715, 19.812], [1.974, 4.3, 17.904], [8.324, -0.064, 21.854], [0.002, 1.302, 23.931], [2.043, 2.741, 23.969], [2.078, 4.044, 21.874], [0.011, 5.812, 17.81], [-0.001, 7.334, 19.76], [2.049, 8.748, 19.751], [2.082, 10.284, 17.791], [-0.002, 5.667, 21.819], [0.002, 7.105, 24.016], [2.038, 8.763, 23.911], [1.96, 10.231, 21.722], [4.15, -0.077, 17.818], [4.163, 1.448, 19.733], [6.275, 2.731, 19.791], [6.349, 4.303, 17.88], [4.162, -0.081, 21.876], [4.16, 1.429, 24.042], [6.28, 2.737, 23.96], [6.243, 4.042, 21.864], [4.154, 5.834, 17.774], [4.162, 7.46, 19.881], [6.275, 8.749, 19.787], [6.239, 10.296, 17.849], [4.161, 5.665, 21.828], [4.159, 7.227, 23.931], [6.284, 8.758, 23.934], [6.364, 10.231, 21.752], [0.004, -0.075, 25.992], [0.001, 1.348, 28.001], [2.045, 2.741, 27.945], [1.964, 4.2, 25.972], [8.339, -0.087, 30.011], [0.022, 1.349, 32.085], [2.052, 2.883, 32.192], [2.085, 4.058, 30.012], [0.003, 5.698, 25.999], [-0.003, 7.322, 27.871], [2.046, 8.76, 27.936], [2.081, 10.333, 26.034], [0.006, 5.672, 29.956], [0.024, 7.184, 32.125], [2.056, 8.866, 32.196], [1.968, 10.204, 29.92], [4.156, -0.067, 25.989], [4.161, 1.469, 27.879], [6.279, 2.741, 27.922], [6.362, 4.2, 25.952], [4.16, -0.099, 29.995], [4.138, 1.436, 32.166], [6.268, 2.785, 32.071], [6.237, 4.065, 29.965], [4.163, 5.686, 26.054], [4.166, 7.452, 28.039], [6.279, 8.778, 27.941], [6.24, 10.345, 26.04], [4.156, 5.69, 30.032], [4.14, 7.219, 32.185], [6.269, 8.818, 32.178], [6.365, 10.214, 29.93]]}, "run_times": ["r²SCAN+rVV10 relaxation of a strained layer in VASP, 2 runs (32 atoms): 1,972 to 2,180 s each on 16 vCPUs (AMD EPYC, Intel Xeon).", "r²SCAN and HSE06 levels of a strained layer in VASP, 2 runs (32 atoms): 2,403 to 2,667 s each on 16 vCPUs (AMD EPYC, Intel Xeon).", "r²SCAN levels of a strained layer, without and with spin–orbit coupling, in VASP, 2 runs (32 atoms): 625 to 835 s each on 16 vCPUs (AMD EPYC, Intel Xeon).", "r²SCAN relaxation of the superlattice in VASP (128 atoms): 3,633 s on 60 vCPUs (AMD EPYC)."]}